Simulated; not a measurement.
{"formula": "MnRuSi", "space_group": "Pnma", "property": "magnetic moments under pressure", "method": {"name": "r²SCAN, from cells of slightly less and more volume with the shape and atoms relaxed, at 0 K", "program": "dft", "known_error": "In our tests of r²SCAN on three strongly magnetic metals, the net moment's fall with pressure was within 12% of the measured one in two of them, but three times too small in YFe₂, and in 29 crystals whose d ln m/d ln V was 1 or more, another meta-GGA found no magnetic order in half, and typically differed by a factor of two in the rest."}, "notes": ["r²SCAN can give V, Cr or Mn moments that are too large, or that the real metal lacks, and may then make it far too soft. In one test, on ten metals in which a third or more of the atoms were of those elements and had at least 1 μB, three bulk moduli were 24 to 43% below the measured ones, and the rest within 18%.", "The remaining notes are on the crystal's structure and ground state.", "r²SCAN can give a metal moments that are too large, or that the real one lacks, and can choose the wrong order.", "r²SCAN's large moments on Mn made several metals' volumes over 5% too large in our tests."], "caution": "The crystal's structure or ground state is in some doubt; see the notes after the results.", "structure": {"cell": {"a": 6.189, "b": 3.89, "c": 6.983}, "sites": [["Mn", "4c", 0.0217, 0.25, 0.1822], ["Ru", "4c", 0.1619, 0.25, 0.562], ["Si", "4c", 0.2813, 0.25, 0.8816]], "relaxed_in": "r²SCAN", "starting_structure": "a calculated one from the Alexandria database"}, "values": {"log_moment_slope_with_log_volume": 0.71, "hydrostatic_bulk_modulus_GPa": 149}, "ground_state": {"method": "r²SCAN", "program": "dft", "energy_above_hull_meV_per_atom": 0, "magnetic_order": "antiferromagnetic"}, "notes_on_the_results": {"notes": ["With 2% less and more volume (steps of 0.02 in ln V), and the shape and atoms relaxed, in the same magnetic order, the pressure changes by +3.09 and −2.88 GPa, which is a bulk modulus of 149 GPa. Each 1% of volume changes a by 0.70%, b by 0.18% and c by 0.12%.", "The integral of the spin density's size, which is 1.49 μB per atom, changes by −1.45% when squeezed and by +1.39% when stretched, so d ln m/d ln V is 0.71.", "The remaining notes are on the crystal's structure and ground state.", "The crystal's relaxation moved far from the starting structure."]}, "run_times": {"this_property": ["r²SCAN relaxation in a fixed cell, 8 runs (12 atoms, 540 k-points, spin-polarised): from 44 s (2 steps) to 2.1 min (4 steps) on 16 vCPUs (Intel Xeon), summing to 9.8 min."]}}